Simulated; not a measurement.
{"formula": "ScZrCuGa", "space_group": "F-43m", "property": "a calculation that gave no result", "of": {"calculation": "magnetocrystalline anisotropy", "settings": {"functional": "r2SCAN", "self-consistent": false}}, "method": {"name": "magnetocrystalline anisotropy, for the crystal as relaxed in r²SCAN", "program": "dft"}, "notes": ["The remaining notes are on the crystal's structure and ground state.", "r²SCAN can give a metal moments that are too large, or that the real one lacks, and can choose the wrong order."], "structure": {"cell": {"a": 6.6}, "sites": [["Sc", "4a", 0, 0, 0], ["Zr", "4b", 0.5, 0.5, 0.5], ["Cu", "4c", 0.25, 0.25, 0.25], ["Ga", "4d", 0.75, 0.75, 0.75]], "relaxed_in": "r²SCAN", "starting_structure": "a calculated one from the Alexandria database"}, "ground_state": {"method": "r²SCAN", "program": "dft", "energy_above_hull_meV_per_atom": 87, "magnetic_order": "ferromagnetic"}, "notes_on_the_results": {"notes": ["No orbital moments are given, since the spins' response to spin–orbit coupling could not be solved. By its cubic symmetry the crystal has no anisotropy of second order."]}, "run_times": {"this_calculation": ["r²SCAN single point with force-theorem magnetic anisotropy, stopped by an error (4 atoms, 8×8×8 k-mesh, spin-polarised): 16 s on 16 vCPUs (Intel Xeon)."]}}